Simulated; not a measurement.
{"formula": "Sr2Cu4SnSb3", "space_group": "P-4m2", "property": "optical response and colour of a metal", "method": {"name": "r²SCAN", "program": "dft", "known_error": "In our tests on 21 metals, its reflectance near 633 nm missed the measured one by 4 percentage points in the median, but by 19 to 28 in copper, TiN and AuAl₂, and in an earlier test by 38 in VN."}, "notes": ["The spectrum is that of independent particles, without local fields or spin–orbit coupling. The free electrons' damping isn't calculated, but taken as 0.1 eV. The transitions between bands are smeared by 0.1 eV, and their lifetimes, which would smooth peaks and dips, are left out.", "A reflectance is a flat surface's at normal incidence, and the colour is that of its mirror reflection in daylight. They and ε are means over polarisations. The film is free-standing and has that mean ε, and the sunlight is AM1.5G. The sphere is far smaller than the wavelength, and a value for a range is a mean over photon energy. The dip is the lowest clear local minimum from 390 to 750 nm, and its place is only rough.", "r²SCAN puts the filled d bands of Cu too high, so any transitions from them begin too low, in a true metal by some tenths of an eV.", "The lowest plasmon is taken as the first energy at which ε₁ rises through zero with an ε₂ under 2, or under 5 if that zero is sharp. The strongest peak of energy loss can lie far higher. Over 8 eV ε₁ often grazes zero, so the plasmon can be many eV wide, and another zero could have counted. Its energy hasn't been tested against measurement."], "values": {"unscreened_plasma_energy_of_free_electrons_eV": 3.31, "least_unscreened_plasma_energy_over_polarisations_eV": 2.27, "polarisation_of_plasmon_and_onset": "across c", "lowest_plasmon_eV": 13.26, "interband_onset_eV": null, "reflectance_percent": {"450 nm": 46, "550 nm": 39, "633 nm": 33, "650 nm": 33}, "permittivity_at_633_nm": {"ε1": 7.2, "ε2": 6.4}, "dip_in_reflectance": {"wavelength_nm": 630, "reflectance_percent": 33}, "interband_ε2": {"0.5 eV": 86, "0.75 eV": 28, "1 eV": 16, "1.25 eV": 10, "1.5 eV": 6.7, "2 eV": 6.7, "3 eV": 17, "5 eV": 6.5}, "colour_CIELAB": {"L*": 68, "a*": -2, "b*": -8, "C*": 9}, "sunlight_absorbed_by_an_opaque_piece_percent": 48, "daylight_through_a_10_nm_film_percent": 37, "width_of_hyperbolic_range_eV": 0.19, "absorption_of_a_small_sphere_in_water_um2_per_um3": {"400 to 700 nm": 13, "700 to 1350 nm": 9.7}, "mean_interband_ε2_from_800_to_2500_nm": 23}, "structure": {"cell": {"a": 4.516, "c": 10.917}, "sites": [["Sr", "2g", 0, 0.5, 0.2373], ["Cu", "1a", 0, 0, 0], ["Cu", "1b", 0.5, 0.5, 0], ["Cu", "2g", 0, 0.5, 0.6355], ["Sn", "1c", 0.5, 0.5, 0.5], ["Sb", "1d", 0, 0, 0.5], ["Sb", "2g", 0, 0.5, 0.8711]], "relaxed_in": "r²SCAN", "starting_structure": "a calculated one from the Alexandria database"}, "ground_state": {"method": "r²SCAN", "program": "dft", "energy_above_hull_meV_per_atom": 14, "magnetic_order": "none"}, "notes_on_the_results": {"notes": ["The free electrons' plasma energy is 3.31 eV (3.7 across c and 2.3 along c). The plasmon is given for light polarised across c, where the crystal conducts best. That polarisation's ε₁ first rises through zero at 1.85 eV, but with an ε₂ of 6.2 that is too damped to count as a plasmon. The lowest zero that is sharp, or has little loss, is the plasmon at 13.26 eV.", "Up to 8 eV, the mean ε₂ of the transitions between bands has a local peak of 17 at 2.9 eV. For light polarised across c, the ε₂ of the transitions between bands is already over 1 at 0.3 eV, the lowest energy that is looked at, so no onset is given. A clear window, in which it stays under 1 just above the plasmon, is looked for only where the plasmon lies under 5 eV.", "At 633 nm, depending on the polarisation, it reflects 30% across c and 39% along c, a contrast of 10 points by the unrounded values.", "Between 0.5 and 5 eV, a small sphere of it in water absorbs with its most prominent peak at 1.73 eV, where its cross-section for each volume is 20 μm² per μm³ and ε is −2.8 + 6.3i for the polarisation that absorbs most. By 5 eV that cross-section has risen further, to 81. The sphere's plasmon needs ε₁ near −3.5 and a small ε₂.", "From 1.35 eV to 1.54 eV the crystal is hyperbolic: ε₁ is negative for one polarisation and positive for another, and in both larger in size than ε₂. The loss matters least at 1.37 eV, where ε is −13 + 11i across c and 5.2 + 4.3i along c. Its lower end is set by the positive ε₁, and just beyond it ε is 4.6 + 4.7i along c. Its upper end is set by the negative ε₁, and just beyond it ε is −7.8 + 7.9i across c."]}, "run_times": {"this_property": ["r²SCAN single point with independent-particle optics (10 atoms, 256 k-points, 128-point k-mesh for the optics, 151 bands, k·p interpolation between the k-points): 1.7 min on 4 vCPUs (AMD EPYC)."]}}